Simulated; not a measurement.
{"formula": "Lu", "space_group": "P6_3/mmc", "property": "sound speeds, the Debye temperature, and rough estimates of the thermal conductivity", "method": {"name": "Christoffel's equation for sound, starting from the crystal as relaxed in OFR2", "program": "VASP 6.6.1", "run_in": "OFR2", "by_quantity": ["Debye temperature, longitudinal speed of sound, transverse speed of sound: OFR2, from the elastic constants"], "in_general": "The elastic constants, from strained cells in the ground state's own method, give the speeds and the Debye temperature. Cahill's model gives the conductivity of a glass, and Slack's formula a rough one for the crystal, with no scattering calculated and the anharmonicity guessed from Poisson's ratio. In our test on 51 measured crystals, with r²SCAN's elastic constants, Slack's was typically off by a factor of 2.6, either way. The ground state's own program gives the stresses. Our own scripts fit the elastic constants to them, and apply the published formulas."}, "structure": {"cell": {"a": 3.467, "c": 5.396}, "sites": [["Lu", "2c", "1/3", "2/3", 0.25]], "relaxed_in": "OFR2", "starting_structure": "a measured one from the Crystallography Open Database"}, "values": {"longitudinal_sound_speed_of_a_polycrystal_in_km/s": 3.05, "shear_sound_speed_of_a_polycrystal_in_km/s": 1.84, "Debye_mean_of_the_sound_speeds_in_km/s": 2.03, "highest_sound_speed_in_any_direction_in_km/s": 3.11, "lowest_sound_speed_in_any_direction_in_km/s": 1.79, "acoustic_impedance_of_a_polycrystal_in_MRayl": 31.5, "Debye_temperature_from_the_elastic_constants_in_K": 199, "least_lattice_thermal_conductivity_at_300_K_by_Cahill's_model_in_W/(m_K)": 0.39, "lattice_thermal_conductivity_at_300_K_by_Slack's_formula_in_W/(m_K)": null}, "notes_on_the_results": {"notes": ["Sound, from the elastic constants by VASP's OFR2: in a polycrystal 3.05 km/s lengthwise and 1.84 in shear, from a bulk modulus of 49.6 GPa, a shear modulus of 34.9 GPa and a density of 10.34 g/cm³. Its acoustic impedance is 31.5 MRayl.", "The three waves' speeds in km/s are 3.10, 1.81 and 1.79 along a; 3.11, 1.79 and 1.79 along c. Over all directions they range from 1.79 to 3.11.", "Debye temperature: 199 K, from a mean speed of 2.03 km/s, which is over the single crystal's directions and weights the slowest waves most.", "Cahill's model gives 0.39 W/(m K) at 300 K for the conductivity that its lattice would have as a glass, which is roughly the least that it could have.", "In OFR2 it is a metal, whose electrons carry and scatter heat, so Slack's estimate is left out."]}, "run_times": {"this_calculation": ["The learned potential PET-OMat, finite-difference Hessian to precondition DFT's relaxation, 4 runs (2 atoms): 1 to 12 s each on 4 vCPUs (Intel Xeon), summing to 26 s.", "VASP, OFR2 relaxation in a fixed cell for the elastic constants, 2 runs (2 atoms, 8,640 k-points, 1 step): 2.6 to 3.0 min each on 16 vCPUs.", "VASP, OFR2 relaxation in a fixed cell for the elastic constants, 2 runs (2 atoms, 8,640 k-points): 16 min (2 steps) and 19 min (3 steps) on 32 vCPUs (AMD EPYC).", "Together these used 20 vCPU-hours."]}}